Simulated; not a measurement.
{"formula": "CoRuZnSn", "space_group": "F-43m", "property": "plasma frequency and Fermi velocity", "method": {"name": "r²SCAN", "program": "The DFT code and BoltzTraP2 26.3.1", "known_error": "In our tests on 28 metals, its plasma frequencies missed the measured ones by 13% in the median and were mostly too high, most of all in the magnets Fe and FeSn, at 1.7 and 2.6 times the measured."}, "notes": ["BoltzTraP2 interpolated the bands from 213 irreducible k-points. The sums over the Fermi surface are at 300 K, without spin–orbit coupling, averaged over magnetic domains. The plasma frequency is Drude's, unscreened. All electrons are taken to have one mean free path λ, which isn't calculated. Correlations that make electrons heavier are left out.", "These are the figures of the magnetic order that is given, and can change much with that order.", "The remaining notes are on the crystal's structure and ground state.", "r²SCAN puts the magnetic metals Cr, Fe and Co too low in energy beside many of their compounds, so one that has been made can seem unstable, most of all where that element is among its competing phases."], "caution": "The crystal's structure or ground state is in some doubt; see the notes after the results.", "structure": {"cell": {"a": 6.116}, "sites": [["Co", "4a", 0, 0, 0], ["Ru", "4b", 0.5, 0.5, 0.5], ["Zn", "4c", 0.25, 0.25, 0.25], ["Sn", "4d", 0.75, 0.75, 0.75]], "relaxed_in": "r²SCAN", "starting_structure": "a calculated one from the Open Quantum Materials Database"}, "values": {"plasma_frequency_eV": 4.62, "rms_fermi_velocity_1e5_m_per_s": 6.56, "resistivity_times_mean_free_path_1e-16_ohm_m2": 15.3}, "ground_state": {"method": "r²SCAN", "program": "dft", "energy_above_hull_meV_per_atom": 127, "magnetic_order": "antiferromagnetic"}, "notes_on_the_results": {"notes": ["On their own k-mesh, these sums have 0.27 states per eV and atom at the Fermi level.", "The remaining notes are on the crystal's structure and ground state.", "Only some starts reach its moments, and DFT often gives such a metal moments that the real one lacks, so this one's may not be real."]}, "run_times": {"this_property": ["r²SCAN single point with band energies, 3 runs (8 atoms, 864 k-points, spin-polarised): from 15 s (bands at 98 k-points) to 35 s (bands at 320 k-points) on 16 vCPUs (AMD EPYC), summing to 77 s.", "BoltzTraP2, band interpolation and Boltzmann transport, 2 runs (8 atoms, 8 bands): 10 s (98 irreducible k-points) and 12 s (213 irreducible k-points) on 4 vCPUs (AMD EPYC).", "Together these used 22 vCPU-minutes."]}}